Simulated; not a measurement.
{"property": "binding energies and charge levels of a defect pair", "host": "wurtzite AlN", "formula": "AlN", "space_group": "P6_3mc", "defect": "Si on a site of Al next to Ti on a site of Al", "symbol": "Si_Al–Ti_Al", "method": "The defects' values and the gaps are calculated by DFT, and not measured. The main ones are the hybrid HSE06's, with PBE0's and r²SCAN's beside them where those were obtained. The program is the DFT code, a plane-wave PAW code, at 420 eV, with one mean-value k-point in each supercell. In every functional the cell is held at r²SCAN's lattice, and the host's sites and the distances between them are r²SCAN's. At each charge r²SCAN relaxed many starts in the small cell (sites, bonds made or broken, spins and random moves), and the best of those in the main cell. HSE06 then relaxed the best few at the charges that might be stable, with further starts where a carrier might settle on one atom. PBE0, whose gap is wider, relaxed HSE06's lowest states again. Charged cells have Kumagai and Oba's correction (Phys. Rev. B 89, 195205), by our own code, with the static permittivity. Band edges are the perfect crystal's in the same functional, a hybrid's from a coarse mesh plus r²SCAN's change to a fine one, and they aren't shifted to the measured gap. As a check of the size, r²SCAN's lowest structures were relaxed again in the large cell. There is no spin–orbit coupling, dispersion term or vibrational energy. Each run's spin is collinear and fixed. Open shells with no net spin were tried only on dangling bonds in a covalent crystal, or where some moments had turned over by themselves. Holes on separate anions were mostly tried only with parallel spins, so their net spin is undecided.", "known_error": "Against 60 measured levels of pairs, most of them in Si and none a deep one in an oxide, this method's HSE06 missed by 0.09 eV on average and by at most 0.42, so close levels or spins may be in the wrong order, and 14 of the 60 came out metastable or at or beyond a band's edge. Against 18 measured binding energies HSE06 missed by 0.21 eV on average and by at most 0.74, nearly always binding too strongly. Other functionals' values weren't checked against measurements. Levels in wide-gap oxides and nitrides are probably less sure, since they move with the share of exact exchange. The large cell moved about 95% of r²SCAN's levels and bindings by 0.09 eV or less, though it tends to move a layered host's further. Searching 61 defects again, with three times the random moves, found a lower state in HSE06 for 5 of them, by 0.2 to 0.5 eV, and at 7 of 183 stable charges.", "definitions": "The two parts are nearest neighbours of their kinds of site, and an interstitial lies beside its partner or on an atom beside it. A binding energy is the separate parts' energy less the pair's, so it's positive where they attract. At a fixed charge the parts share it in the cheapest way that their counted states allow, which may leave a hole (h⁺) or an electron (e⁻) to the crystal. At a given Fermi level each has its own stable charge, and electrons come and go at that level. A neutral defect is the lowest of its neutral state and its charged ones with their carriers given to the crystal, at the band's edge or self-trapped. Each charge has the lowest sites, shape and spin that were found for it, so a level may join states on unlike sites. Levels are thermodynamic. Stable charges, structures and unlabelled values are HSE06's. A level at or just beyond an edge is of a localised state, and may lie inside the real gap, above all where HSE06's is too narrow. Another functional's values are for the same charges, from its own valence band, and may lie outside its own gap. They're left out where no such state was obtained in it, or its lowest isn't counted. A state isn't counted if a carrier has over 30% of its weight spread on the far half of the atoms, so shallow, hydrogen-like levels are missing, and such a donor or acceptor shows as charged across the gap. Nor is one in which the host breaks down at an extreme charge, by joining its anions with more holes than the parts bring or by further atoms leaving their sites, though most that have a milder charge's shape do count, as do most pairs with v_O at +2. Such states weren't searched in full. A state's energy is its cell's less the perfect cell's, with its electrons exchanged at the valence band's top and no reservoir for its atoms. Its nearest atoms are in Å from its middle. An atom's moment is the spin in its share of the cell, which can be a neighbour's dangling bond's. A small v is a vacancy.", "notes_with_values_in_HSE06_unless_they_name_another_method": ["Some of these results are doubtful; see the notes after them."], "band_gap_eV": {"HSE06": 5.6, "PBE0": 6.32, "r2SCAN": 4.88}, "binding_energies": {"at_fixed_charge": [{"reaction": "Si_Al(+1) + Ti_Al(+1) → Si_Al–Ti_Al(+2)", "binding_eV": {"HSE06": -0.55, "PBE0": -0.55, "r2SCAN": -0.54, "r2SCAN_in_the_large_cell": -0.53}}, {"reaction": "Si_Al(+1) + Ti_Al(0) → Si_Al–Ti_Al(+1)", "binding_eV": {"HSE06": 0.13, "PBE0": 0.13, "r2SCAN": 0.14, "r2SCAN_in_the_large_cell": 0.13}}, {"reaction": "Si_Al(+1) + Ti_Al(-1) → Si_Al–Ti_Al(0)", "binding_eV": {"HSE06": 0.71, "PBE0": 0.71, "r2SCAN": 0.71, "r2SCAN_in_the_large_cell": 0.69}}, {"reaction": "Si_Al(+1) + Ti_Al(-1) + e⁻ → Si_Al–Ti_Al(-1)", "binding_eV": {"HSE06": 0.79}}], "by_fermi_level_in_HSE06": [{"fermi_level": "the valence band's top", "reaction": "Si_Al(+1) + Ti_Al(+1) → Si_Al–Ti_Al(+2)", "binding_eV": {"HSE06": -0.55}}, {"fermi_level": "mid-gap", "reaction": "Si_Al(+1) + Ti_Al(+1) → Si_Al–Ti_Al(+2)", "binding_eV": {"HSE06": -0.55}}, {"fermi_level": "the conduction band's bottom", "reaction": "Si_Al(-1) + Ti_Al(-1) → Si_Al–Ti_Al(-1) + e⁻", "binding_eV": {"HSE06": 0.67}}], "between_neutral_defects_in_HSE06": {"binding_eV": {"HSE06": 1.36}, "with_their_carriers_in_the_crystal": ["Si_Al(+1)"]}, "further_apart_in_r2SCAN": {"charge": 2, "about": "Some pairings beyond nearest neighbours, on the nearest pair's kinds of site, each relaxed once at its spin, with no search. A negative energy means that it's bound more strongly.", "pairings": [{"sites_apart_Å": 4.37, "energy_above_the_nearest_pair_eV": {"r2SCAN": -0.18}}, {"sites_apart_Å": 4.37, "energy_above_the_nearest_pair_eV": {"r2SCAN": -0.15}}]}}, "stable_charges_in_HSE06": [2, 1, 0, -1], "charge_transition_levels": [{"transition": "(+2/+1)", "above_valence_band_eV": {"HSE06": 2.89, "PBE0": 3.26, "r2SCAN": 2.58, "r2SCAN_in_the_large_cell": 2.58}, "below_conduction_band_in_HSE06_eV": 2.71}, {"transition": "(+1/0)", "above_valence_band_eV": {"HSE06": 4.37, "PBE0": 4.75, "r2SCAN": 3.82, "r2SCAN_in_the_large_cell": 3.83}, "below_conduction_band_in_HSE06_eV": 1.23}, {"transition": "(0/-1)", "above_valence_band_eV": {"HSE06": 5.51, "PBE0": 5.89, "r2SCAN": 4.83, "r2SCAN_in_the_large_cell": 4.85}, "below_conduction_band_in_HSE06_eV": 0.09}], "levels_at_or_just_beyond_an_edge_in_HSE06": [{"transition": "(-1/-2)", "above_valence_band_eV": {"HSE06": 5.71, "PBE0": 6.08, "r2SCAN": 5.11, "r2SCAN_in_the_large_cell": 5.08}, "below_conduction_band_in_HSE06_eV": -0.11, "below_conduction_band_in_PBE0_eV": 0.24}], "parts_alone": {"Si_Al": {"stable_charges_in_HSE06": [1, -1], "charge_transition_levels": [{"transition": "(+1/-1)", "above_valence_band_eV": {"HSE06": 5.54, "PBE0": 5.92, "r2SCAN": 4.95, "r2SCAN_in_the_large_cell": 4.95}, "below_conduction_band_in_HSE06_eV": 0.06}], "levels_of_metastable_charges_between": [{"transition": "(0/-1)", "above_valence_band_eV": {"HSE06": 5.4, "PBE0": 5.77, "r2SCAN": 4.88, "r2SCAN_in_the_large_cell": 4.88}, "below_conduction_band_in_HSE06_eV": 0.2}]}, "Ti_Al": {"stable_charges_in_HSE06": [1, 0, -1], "charge_transition_levels": [{"transition": "(+1/0)", "above_valence_band_eV": {"HSE06": 3.56, "PBE0": 3.93, "r2SCAN": 3.25, "r2SCAN_in_the_large_cell": 3.25}, "below_conduction_band_in_HSE06_eV": 2.04}, {"transition": "(0/-1)", "above_valence_band_eV": {"HSE06": 4.95, "PBE0": 5.33, "r2SCAN": 4.4, "r2SCAN_in_the_large_cell": 4.38}, "below_conduction_band_in_HSE06_eV": 0.65}]}}, "states": [{"method": "HSE06", "charge": 2, "stable_for_fermi_levels_eV": [0.0, 2.89], "net_spin_μB": 0, "structure": "One Ti lies on a 4-fold site of Al, with 4 N at 1.89 to 1.97 Å. One Si lies on a 4-fold site of Al, with 4 N at 1.76 to 1.79 Å. Those two atoms are 3.14 Å apart.", "energy_eV": {"HSE06": -2063.602}, "of_which_Kumagai_Oba_correction_eV": 0.976, "nearest_atoms": ["Ti -0.79 1.36 -0.03", "Si 0.79 -1.36 0.03", "N 2.24 -2.18 -0.54", "N -0.68 -2.17 -0.54", "N 0.77 -1.33 1.80", "N 0.81 0.33 -0.55", "N -2.36 0.46 -0.58", "N -0.78 3.18 -0.58", "N -0.78 1.36 1.88"]}, {"method": "HSE06", "charge": 1, "stable_for_fermi_levels_eV": [2.89, 4.37], "net_spin_μB": 1, "structure": "One Ti lies on a 4-fold site of Al, with 4 N at 1.95 to 2.06 Å. One Si lies on a 4-fold site of Al, with 4 N at 1.75 to 1.78 Å. Those two atoms are 3.19 Å apart. Its largest moments, in μB, are 0.86 on Ti.", "energy_eV": {"HSE06": -2060.71}, "of_which_Kumagai_Oba_correction_eV": 0.286, "nearest_atoms": ["Ti -0.80 1.38 -0.07", "Si 0.80 -1.38 0.07", "N 0.87 0.26 -0.54", "N 2.25 -2.22 -0.50", "N 0.78 -1.35 1.85", "N -0.68 -2.19 -0.50", "N -0.78 3.27 -0.55", "N -2.43 0.39 -0.57", "N -0.78 1.36 1.99"], "next_state_found": {"method": "HSE06", "higher_by_eV": {"HSE06": 0.05}, "net_spin_μB": 1, "structure": "One Si lies on a 4-fold site of Al, with 4 N at 1.75 to 1.79 Å. One Ti lies on a 4-fold site of Al, with 4 N at 1.96 to 2.06 Å. Those two atoms are 3.05 Å apart. Its largest moments, in μB, are 0.86 on Ti."}}, {"method": "HSE06", "charge": 0, "stable_for_fermi_levels_eV": [4.37, 5.51], "net_spin_μB": 2, "structure": "One Ti lies on a 4-fold site of Al, with 4 N at 2.06 to 2.18 Å. One Si lies on a 4-fold site of Al, with 4 N at 1.71 to 1.79 Å. Those two atoms are 3.17 Å apart. Its largest moments, in μB, are 1.58 on Ti.", "energy_eV": {"HSE06": -2056.34}, "of_which_Kumagai_Oba_correction_eV": 0, "nearest_atoms": ["Ti 0.80 1.37 -0.10", "Si -0.80 -1.37 0.10", "N -0.95 0.23 -0.51", "N -2.24 -2.23 -0.46", "N -0.76 -1.35 1.88", "N 0.70 -2.18 -0.46", "N 2.54 0.37 -0.55", "N 0.81 3.38 -0.55", "N 0.81 1.36 2.08"], "next_state_found": {"method": "HSE06", "higher_by_eV": {"HSE06": 0.04}, "net_spin_μB": 2, "structure": "One Ti lies on a 4-fold site of Al, with 4 N at 2.05 to 2.26 Å. One Si lies on a 4-fold site of Al, with 4 N at 1.72 to 1.79 Å. Those two atoms are 3.24 Å apart. Its largest moments, in μB, are 1.57 on Ti."}}, {"method": "HSE06", "charge": -1, "stable_for_fermi_levels_eV": [5.51, 5.6], "net_spin_μB": 3, "structure": "One Si lies on a 4-fold site of Al, with 4 N at 1.68 to 1.79 Å. One Ti lies on a 4-fold site of Al, with 4 N at 2.07 to 2.23 Å. Those two atoms are 3.21 Å apart. Its largest moments, in μB, are 1.85 on Ti and 0.11 on N.", "energy_eV": {"HSE06": -2050.827}, "of_which_Kumagai_Oba_correction_eV": 0.11, "nearest_atoms": ["Si 0.87 1.34 0.09", "Ti -0.87 -1.34 -0.09", "N -0.55 0.72 -0.56", "N 0.90 3.03 -0.46", "N 2.31 0.44 -0.47", "N 0.85 1.29 1.88", "N -2.49 -2.53 -0.60", "N 0.95 -2.40 -0.53", "N -0.70 -1.44 2.14"], "next_state_found": {"method": "HSE06", "higher_by_eV": {"HSE06": 0.12}, "net_spin_μB": 3, "structure": "One Si lies on a 4-fold site of Al, with 4 N at 1.72 to 1.88 Å. One Ti lies on a 4-fold site of Al, with 4 N at 2.08 to 2.18 Å. Those two atoms are 2.85 Å apart. Its largest moments, in μB, are 1.86 on Ti, 0.20 on Si and 0.11 on N."}}, {"method": "HSE06", "charge": -2, "stable_for_fermi_levels_eV": null, "net_spin_μB": 2, "structure": "One Si lies 0.68 Å from a 4-fold site of Al, with 3 N at 1.75 to 1.82 Å, 1 Ti at 2.42 Å and 1 Al at 2.48 Å. One Ti lies on a 4-fold site of Al, with 4 N at 2.08 to 2.20 Å and 1 Si at 2.42 Å. Those two atoms are 2.42 Å apart. Its largest moments, in μB, are 1.48 on Ti.", "energy_eV": {"HSE06": -2045.118}, "of_which_Kumagai_Oba_correction_eV": 0.623}, {"method": "HSE06", "charge": -3, "stable_for_fermi_levels_eV": null, "net_spin_μB": 1, "structure": "One Si lies 0.36 Å from a 4-fold site of Al, with 3 N at 1.80 to 2.00 Å and 1 Ti at 2.40 Å. One Ti lies 0.44 Å from a 4-fold site of Al, with 4 N at 1.96 to 2.43 Å and 1 Si at 2.40 Å. Those two atoms are 2.40 Å apart. Of the host's other atoms, these have drawn together: Al–N from 3.08 to 1.97 Å. Its largest moments, in μB, are 0.70 on Ti.", "energy_eV": {"HSE06": -2038.86}, "of_which_Kumagai_Oba_correction_eV": 1.461}], "search": {"charges_tried": [-4, -3, -2, -1, 0, 1, 2, 3, 4], "r2SCAN_relaxations_in_the_small_cell": 538, "r2SCAN_relaxations_in_the_main_cell": 65, "HSE06_relaxations": 22}, "host_crystal": {"lattice": "relaxed in r²SCAN", "primitive_cell_Å": ["3.1066 0.0000 0.0000", "-1.5533 2.6904 0.0000", "0.0000 0.0000 4.9785"], "atoms_Å": ["Al 0.0000 1.7936 0.0010", "Al 1.5533 0.8968 2.4902", "N 0.0000 1.7936 1.9008", "N 1.5533 0.8968 4.3900"], "static_permittivity_in_r2SCAN_xx_yy_zz": [7.7, 7.7, 9.1], "supercells": {"small": {"atoms": 72, "nearest_image_Å": 9.6}, "main": {"atoms": 160, "nearest_image_Å": 12.4, "matrix": [[-4, 0, 0], [1, -2, 2], [2, 5, 0]], "k_point": [0.188, 0.145, 0.25]}, "large": {"atoms": 320, "nearest_image_Å": 15.9}}}, "notes_on_the_results": {"notes_with_values_in_HSE06_unless_they_name_another_method": ["Si_Al–Ti_Al(-2) has another spin within 0.1 eV, so its spin is undecided."]}, "run_times": ["search of many r²SCAN relaxations, four at a time, in the small cell, 13 runs (72 atoms): 488 to 1,600 s each on 16 vCPUs (AMD EPYC).", "r²SCAN relaxation, in the main cell, 69 runs: 26 to 263 s each on 8 vCPUs (AMD EPYC, Intel Xeon).", "HSE06 band edges, in the primitive cell (4 atoms): 8 s on 32 vCPUs (AMD EPYC).", "r²SCAN band edges, in the primitive cell, 2 runs (4 atoms): 6 to 10 s each on 32 vCPUs (AMD EPYC).", "HSE06 relaxation, in the main cell, 23 runs: 5 to 22 s each on one H100.", "r²SCAN relaxation, in the large cell: 29 s on 32 vCPUs (AMD EPYC).", "r²SCAN relaxation, in the large cell, 5 runs: 5 to 10 s each on one H100.", "PBE0 relaxation, in the main cell, 6 runs: 4 to 10 s each on one H100.", "PBE0 band edges, in the primitive cell (4 atoms): 9 s on 32 vCPUs (AMD EPYC)."]}